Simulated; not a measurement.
{"formula": "Ba2CuTeO6", "space_group": "C2/m", "property": "the optical frequencies, with the atoms that move in each", "method": {"name": "lattice dynamics at Γ, starting from the crystal as relaxed in vdW-DF3-opt2", "program": "VASP 6.6.1", "run_in": "vdW-DF3-opt2", "as_run": ["VASP calculated the vibrations at Γ from displacements in vdW-DF3-opt2, for the relaxed crystal, in its magnetic order and averaged over that order's domains."], "in_general": "The harmonic frequencies at the zone centre of the primitive cell are calculated in the ground state's own method and magnetic order, for a metal or an insulator. They leave out the longitudinal shift, anharmonicity and the rest of the zone, so they can't show that a crystal is stable. Against 15 or more crystals' measurements, r²SCAN's and HSE06's highest frequency was typically 2 or 3% off, more if soft. Our DFT code gives the force constants, or VASP the forces on displaced atoms, from which our own scripts take them. The scripts impose the crystal's symmetry and the acoustic sum rule, and find the modes."}, "notes": ["VASP calculated the vibrations at Γ from displacements in vdW-DF3-opt2, for the relaxed crystal, in its magnetic order and averaged over that order's domains."], "structure": {"cell": {"a": 10.297, "b": 5.716, "c": 10.191, "beta": 107.55}, "sites": [["Ba", "4i", 0.1297, 0, 0.382], ["Ba", "4i", 0.2863, 0, 0.853], ["Cu", "4i", 0.4038, 0, 0.2142], ["Te", "2a", 0, 0, 0], ["Te", "2d", 0, 0.5, 0.5], ["O", "4i", 0.1737, 0, 0.1423], ["O", "4i", 0.3609, 0, 0.5937], ["O", "8j", 0.0725, 0.2443, 0.9037], ["O", "8j", 0.1019, 0.2684, 0.6335]], "relaxed_in": "vdW-DF3-opt2", "starting_structure": "a calculated one from the Open Quantum Materials Database"}, "values": {"lowest_optical_vibration_at_Γ_in_cm⁻¹": 53, "highest_vibration_at_Γ_without_the_longitudinal_shift_in_cm⁻¹": 642}, "notes_on_the_results": {"notes": ["Optical vibrations at Γ in cm⁻¹, each with the element that has the largest share of its kinetic energy: 53 (55% Ba), 58 (48% Ba), 63 (67% Ba), 66 (80% O), 86 (81% Ba), 89 (62% O), 90 (86% Ba), 93 (94% Ba), 101 (58% Ba), 102 (62% Ba), 115 (98% Ba), 120 (87% Ba), 122 (32% Ba), 128 (58% Ba), 128 (66% Cu), 133 (55% Cu), 141 (45% Ba), 144 (40% Te), 153 (44% O), 155 (72% O), 164 (93% O), 172 (65% O), 189 (70% Te), 202 (77% O), 224 (88% O), 226 (86% O), 235 (69% O), 247 (71% Cu), 248 (56% Cu), 250 (72% O), 278 (52% O), 300 (94% O), 302 (60% O), 317 (58% O), 319 (100% O), 325 (89% O), 335 (99% O), 338 (65% O), 363 (71% O), 366 (76% O), 371 (100% O), 372 (99% O), 382 (99% O), 409 (84% O), 448 (95% O), 539 (97% O), 546 (100% O), 555 (99% O), 557 (100% O), 559 (87% O), 568 (92% O), 578 (87% O), 594 (90% O), 601 (91% O), 633 (100% O), 641 (86% O), 642 (99% O). In a polar crystal these are the transverse frequencies.", "Each element's frequency in cm⁻¹, if one of its atoms moved in every primitive cell, all in step, with the other atoms held, as a root mean square over sites and directions: Ba 104, Cu 213, Te 285 and O 401. The root mean square of all the frequencies at Γ, with the three acoustic ones as zero, is 334 cm⁻¹."]}, "run_times": {"this_calculation": ["VASP, vdW-DF3-opt2 forces in one displaced cell for Γ phonons, 66 runs (40 atoms, 72 k-points, spin-polarised): 40 to 96 min each on 16 vCPUs, summing to 67 h."]}}